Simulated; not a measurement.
{"molecule": "Zr(NHMe)4", "what": "The cross section and rate for the ionisation of tetrakis(methylamido)zirconium by electrons, with its polarisability, in the gas", "formula": "C4H16N4Zr", "ligands": {"NHMe": "methylamido"}, "about": "Each species is calculated as one molecule in vacuum, in its lowest form found. Molecules are chosen to fill series, and some have never been made.", "series": ["The ions of M(NHMe)4, in the gas", "The ions of ZrX4, in the gas", "The ions of ZrH₄₋ₙ(NHMe)ₙ, in the gas", "The ions of ZrCl₄₋ₙ(NHMe)ₙ, in the gas", "The ions of Zr(NHMe)₄₋ₙ(NMe2)ₙ, in the gas", "The ions of Zr(NHMe)₄₋ₙ(OMe)ₙ, in the gas"], "method": {"structure": "The lowest form found of the neutral, a singlet, from starts that the learned potential OrbMol-v2 proposed. It was relaxed in ωB97X-D3(BJ), in PySCF.", "cross_section": "The binary-encounter-Bethe (BEB) model of Kim and Rudd (Phys. Rev. A 50, 3954), a formula with no fitted constant, on the binding and kinetic energies of Hartree–Fock orbitals from PySCF 2.15.1. Those are in def2-TZVP. The level with the largest share (92%) of the orbital that ωB97X-D3(BJ)'s ion lacks is moved to ωB97M-V's vertical ionisation energy, as is any that lies above that, and the others keep Hartree–Fock's energies, which are often too deep. The rates depend strongly on those levels, so they're rougher than the peak. It's the total over all the ions that a collision gives, but leaves out excitation followed by autoionisation. Orbitals of like energies are listed together. Atoms beyond Ne have that basis uncontracted, and SBKJC core potentials, after Huo and Kim (Chem. Phys. Lett. 319, 576). Ionisation from those cores is left out.", "on_G₀W₀'s_levels": "The same sum, on ωB97X-D3(BJ)'s orbitals in that basis, with their binding energies from PySCF's G₀W₀ (density-fitted, by analytic continuation), and with no level moved. Each estimates a band of the photoelectron spectrum, without spin–orbit coupling, though beyond about 20 eV a real band often breaks up into satellites. Levels that DFT puts deeper than 40 eV only keep DFT's energies, and are marked so. A level's make-up is Löwdin's, in the free atoms' orbitals.", "dipole_and_polarisability": "ωB97M-V without its VV10 term, in PySCF, with all electrons in x2c-TZVPPall and diffuse functions. The polarisability is the electronic part alone, from the dipole in small static fields."}, "checks_against_measurements": ["On 1 measured peak cross section of a transition metal's compound, BEB on Hartree–Fock's levels is off by 0.30 Å² (2.0%), but that is too few to judge. BEB on G₀W₀'s levels is off by 9.7%.", "The rates, and the cross sections away from the peak, aren't checked.", "On 23 measured first photoelectron bands of transition metals' compounds (mostly closed shells), G₀W₀ is off by a mean of 0.25 eV (2.6%) and at most 0.7 eV, which passes the limit of 5% that was set beforehand. Their deeper levels aren't checked.", "On 16 measured polarisabilities (of hydrides, halides, three metallocenes and OsO4), ωB97M-V is off by a mean of 0.31 Å³ (3.6%), which passes the limit of 6% that was set beforehand, as do its trends. It had no case like this one, so this counts as unchecked."], "vertical_ionisation_energy_eV": {"ωB97M-V": 8.04, "PBE0-D3(BJ)": 7.56, "r²SCAN-D4": 7.21, "B2GP-PLYP-D3(BJ)": 8.0}, "Hartree–Fock_orbitals_[binding_eV,kinetic_eV,electrons]": [[9.3, 39.9, 4, "moved to the ionisation energy"], [9.8, 38.4, 4], [12.4, 39.7, 4], [12.7, 40.2, 4], [14.6, 35.9, 4], [15.0, 35.3, 4], [15.5, 26.7, 6], [15.7, 26.6, 2], [16.9, 32.1, 6], [17.2, 31.9, 2], [23.6, 38.7, 8], [30.4, 47.6, 8], [40.8, 40.3, 6], [68.0, 27.7, 2], [305.9, 436.0, 8], [421.9, 601.9, 8]], "BEB_cross_section_Å²": {"10 eV": 0.813, "12 eV": 2.06, "15 eV": 4.39, "20 eV": 9.79, "30 eV": 17.6, "50 eV": 24.2, "70 eV": 25.8, "100 eV": 25.2, "200 eV": 20.1, "500 eV": 11.9, "1000 eV": 7.2}, "its_peak": {"eV": 76, "Å²": 25.8}, "BEB_rate_coefficient_for_Maxwellian_electrons_m³_per_s": {"kT = 2 eV": {"value": 1.1e-15, "with_the_methods'_highest_and_lowest_ionisation_energies": [1.1e-15, 1.7e-15]}, "kT = 3 eV": {"value": 6.9e-15, "with_the_methods'_highest_and_lowest_ionisation_energies": [6.9e-15, 9.1e-15]}, "kT = 5 eV": {"value": 3.8e-14, "with_the_methods'_highest_and_lowest_ionisation_energies": [3.8e-14, 4.5e-14]}, "kT = 10 eV": {"value": 1.8e-13, "with_the_methods'_highest_and_lowest_ionisation_energies": [1.8e-13, 2e-13]}}, "on_G₀W₀'s_levels": {"G₀W₀_levels_[binding_eV,kinetic_eV,electrons,make-up]": [[8.2, 41.2, 4, "80% N 2p"], [8.8, 39.3, 4, "70% N 2p"], [11.3, 41.7, 8, "46% N 2p, 20% H 1s"], [13.6, 36.0, 4, "40% C 2p, 30% N 2p"], [13.9, 35.4, 4, "38% C 2p, 32% N 2p"], [14.4, 27.3, 6, "54% C 2p, 30% H 1s"], [14.6, 27.0, 2, "54% C 2p, 30% H 1s"], [15.5, 33.2, 4, "38% N 2p, 32% C 2p"], [15.6, 32.1, 2, "35% C 2p, 34% N 2p"], [15.8, 32.6, 2, "37% N 2p, 33% C 2p"], [21.0, 39.9, 8, "35% H 1s, 28% C 2s"], [26.0, 48.2, 8, "45% N 2s, 21% C 2s"], [35.7, 40.2, 6, "94% Zr 4p"], [59.6, 27.8, 2, "95% Zr 4s", "DFT's"], [279.9, 435.6, 8, "99% C 1s", "DFT's"], [390.8, 601.4, 8, "100% N 1s", "DFT's"]], "BEB_cross_section_Å²": {"10 eV": 1.05, "12 eV": 2.63, "15 eV": 5.77, "20 eV": 12.2, "30 eV": 21.0, "50 eV": 28.0, "70 eV": 29.4, "100 eV": 28.5, "200 eV": 22.5, "500 eV": 13.2, "1000 eV": 7.96}, "its_peak": {"eV": 72, "Å²": 29.4}, "BEB_rate_coefficient_for_Maxwellian_electrons_m³_per_s": {"kT = 2 eV": 1.4e-15, "kT = 3 eV": 8.7e-15, "kT = 5 eV": 4.8e-14, "kT = 10 eV": 2.2e-13}, "agreement": "Its first level, at 8.19 eV, is 2% above ωB97M-V's vertical ionisation energy without its spin–orbit shift. Its peak is 14% above that on Hartree–Fock's levels, and its rate at kT = 3 eV is 26% above theirs."}, "in_ωB97M-V": {"dipole_moment_D": 0.5, "mean_polarisability_Å³": 19.7}, "atoms_in_ωB97X-D3(BJ)_Å": "Zr 0.000 0.000 0.000; C -2.071 -0.430 2.046; N -0.627 -0.291 1.919; H -2.528 0.352 2.681; H -2.545 -0.330 1.049; H -2.381 -1.416 2.440; H -0.145 -0.368 2.802; C -0.930 2.179 -2.038; N -0.713 1.812 -0.647; H -0.370 3.086 -2.333; H -0.585 1.364 -2.698; H -1.997 2.348 -2.278; H -1.031 2.538 -0.017; C 2.880 -1.117 -0.181; N 2.044 0.074 -0.117; H 2.249 -2.020 -0.106; H 3.614 -1.169 0.644; H 3.439 -1.198 -1.133; H 2.586 0.921 -0.219; C -0.101 -1.654 -2.575; N -0.629 -1.530 -1.223; H 0.668 -0.878 -2.746; H -0.871 -1.517 -3.357; H 0.394 -2.626 -2.754; H -1.291 -2.264 -1.011", "run_times": ["ωB97X-D3(BJ) relaxations of a neutral species, with its vibrations, and its single points in four functionals and with spin–orbit coupling, and its ions at that structure, its Hartree–Fock orbitals and its dipole in small fields, in PySCF (25 atoms): 1,034 s on 16 vCPUs (Intel Xeon).", "ωB97X-D3(BJ) single points of a neutral and its cation, with the neutral's Hartree–Fock orbitals and G0W0 levels, in PySCF (25 atoms): 342 s on 16 vCPUs (Intel Xeon)."]}